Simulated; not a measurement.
{"formula": "FrPb2F5", "space_group": "I4/mmm", "property": "relaxed structure and formation energy", "method": {"name": "r²SCAN+rVV10", "program": "dft", "known_error": "On layered crystals in our tests, it missed measured formation enthalpies by 0.08 eV per atom and volumes by 1.9% on average; but in 131 F-rich crystals, r²SCAN+rVV10, mostly without a U, made every volume smaller than the measured one, by 6% on average."}, "notes": ["A learned potential took the relaxation's first steps, and DFT finished it. No distortion of lower symmetry was looked for, except any that an order of spins or orbitals brings, so the crystal may be unstable against one.", "The values with spin–orbit coupling rest on a further run, with no atom moved. All the others leave it out. In our tests on four compounds of Pb, formation energies lay 0.12 eV per atom below measured enthalpies on average without the coupling, and 0.03 below with it.", "The hull is built from a list of measured and predicted phases of these elements, in the same method. Most of those were relaxed by a learned potential and then loosely by DFT, which in a few left the potential's cell as it was.", "A label such as F1 counts that element's sites, in the structure's order.", "The formation energy is relative to bcc Fr (a calculated form, as the solid has never been made), fcc Pb and F₂ molecules.", "Our list of phases has no other structure of this formula, so none was compared.", "Nearly all the compounds of Fr from which the hull is built are copies of like elements' compounds, so a missing competing phase is likelier than usual.", "Francium has no stable isotope, so this crystal is radioactive.", "Without spin–orbit coupling, the gap in r²SCAN+rVV10 of a halide of Tl or Pb is typically about 10% too narrow.", "With spin–orbit coupling a gap in r²SCAN+rVV10 is usually too narrow, so it needn't be nearer the real one than the gap without."], "values": {"formation_energy_eV_per_atom": -2.642, "energy_above_hull_meV_per_atom": 25, "band_gap_eV": 4.03, "gap_is_direct": true, "least_direct_gap_eV": 4.03, "density_g_per_cm3": 7.97, "volume_Å3_per_atom": 19.07, "magnetic_order": "none", "formation_energy_with_spin_orbit_eV_per_atom": -2.555, "band_gap_with_spin_orbit_eV": 3.48, "least_direct_gap_with_spin_orbit_eV": 3.48, "dimensions_of_bonding": 2, "is_polar": false, "nearest_neighbours_Å": {"Pb–F": 2.34, "Fr–F": 3.07}, "neighbours": {"Fr": "12 F (8 at 3.07 and 4 at 3.35 Å) [FrF₁₂ cuboctahedron]", "Pb": "5 F (1 at 2.34 and 4 at 2.40 Å)", "F1": "2 Pb at 2.34 Å (180° apart) and 4 Fr at 3.35 Å", "F2": "2 Pb at 2.40 Å (162° apart) and 2 Fr at 3.07 Å"}, "shortest_distances_of_other_pairs_Å": {"Pb–Pb": 3.97}, "lowest_mixture_of_other_formulas": [{"formula": "FrPbF3", "space_group": "R3c", "share_of_atoms": 0.625, "formation_energy_eV_per_atom": -2.713, "structure_is_by_analogy": true}, {"formula": "PbF2", "space_group": "Pnma", "share_of_atoms": 0.375, "formation_energy_eV_per_atom": -2.591, "structure_is_from": "the Materials Project"}], "energy_above_that_mixture_meV_per_atom": 25}, "structure": {"cell": {"a": 4.732, "c": 13.626}, "sites": [["Fr", "2a", 0, 0, 0], ["Pb", "4e", 0, 0, 0.3286], ["F", "2b", 0, 0, 0.5], ["F", "8g", 0, 0.5, 0.1432]], "relaxed_in": "r²SCAN+rVV10", "before_relaxation": {"source": "a guess, made by putting other elements into another crystal's structure, with its cell estimated from like compounds, by learned potentials and a fit to DFT's volumes", "space_group": "I4/mmm", "cell": {"a": 4.771, "c": 14.546}, "sites": [["Fr", "2a", 0, 0, 0], ["Pb", "4e", 0, 0, 0.3384], ["F", "2b", 0, 0, 0.5], ["F", "8g", 0, 0.5, 0.1363]]}}, "notes_on_the_results": {"notes": ["Through its 5 F, Pb shares corners with 5 Pb (Pb–F–Pb 162 to 180°). That count leaves out Fr.", "The strongest bonds, judged by their lengths, form layers, and the shortest contact between those is F–F at 2.91 Å.", "The relaxed crystal is itself among the listed phases, one built by analogy with a form of CsPb₂F₅.", "No moments survive from a start with parallel spins.", "The band gap is direct, at the zone-boundary point k = (0.5, 0.5, 0). Here k is in the reciprocal axes of the conventional cell."]}, "run_times": {"relaxation_and_ground_state": ["The learned potential PET-MAD, first guess at the structure, which DFT may not use (8 atoms): 12 s on 4 vCPUs (Intel Xeon).", "r²SCAN+rVV10 single point, 3 runs (8 atoms): from 21 s (36 k-points) to 38 s (75 k-points, spin-polarised) on 4 vCPUs (Intel Xeon), summing to 83 s.", "r²SCAN+rVV10 relaxation (8 atoms, 75 k-points, 9 steps): 1.8 min on 4 vCPUs (Intel Xeon).", "r²SCAN+rVV10 single point with band energies, 2 runs (8 atoms, 75 k-points): 20 s (bands at 4 k-points) and 21 s (bands at 55 k-points) on 4 vCPUs (Intel Xeon).", "r²SCAN+rVV10+SOC single point with band energies (8 atoms, 36 k-points, bands at 9 k-points): 79 s on 4 vCPUs (Intel Xeon).", "r²SCAN+rVV10+SOC single point with band energies (8 atoms, 36 k-points, with a search for the band edges over many further k-points): 27 s on 16 vCPUs (AMD EPYC).", "Together these used 29 vCPU-minutes."]}}